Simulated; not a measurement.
{"material": "amorphous Al₀.₉Ti₀.₁O₁.₁₃N₀.₂₈ on GaN", "family": "amorphous insulators on GaN and silicon carbide", "design": {"channel": "GaN", "host": "Al", "guest": "Ti", "share": 0.1, "nitrogen": 0.2}, "what": "one periodic stack of amorphous Al₀.₉Ti₀.₁O₁.₁₃N₀.₂₈ and GaN(0001), with two interfaces", "formula": "Al49Ga120Ti5H18N137O67", "method": "Quenched from the melt with the learned potential PET-MAD, and partly relaxed in r²SCAN with the channel's inner planes held. The barriers use this stack's line-up, HSE06 edges for the channel, and dielectric-dependent PBE0 edges for the vibrating glass. The channel is two mirrored halves, whose backs are capped with hydrogen and face each other across a gap.", "check_against_measurements": {"summary": "Barriers for holes were compared with 18 photoemission values from three groups, mostly of simple oxides on GaN. A change of insulator within one group's values was 0.63 eV off, against 1.03 eV for predicting no change, but among the metal oxides alone it was hardly better than predicting no change. Barriers for electrons failed the same check (1.6 eV off, no better than no change), and oxynitrides, the interface's own dipole and the other properties are unchecked.", "properties": {"barrier for holes": {"bar": "missed, with an error in a change of 0.63 eV, where 0.5 was allowed and predicting no change gives 1.03", "least_change_taken_as_resolved": "0.65 eV"}}, "failed": {"barrier for electrons": "an error in a change of 1.63 eV, against a bar of 0.50 and 1.60 for predicting no change"}}, "known_limit": "Against 12 measured cases on GaN and SiC, ten of this method's conduction edges were within about 0.8 eV, as often high as low. MgO's was about 3 eV too low, and that of an oxide of Al and Ti 1.5 eV too high. So a change in the barrier for electrons between insulators was no better than predicting none.", "caveats": ["By our own rule, a cell is partly crystallised if its cations' strongest Bragg peak is over half a perfect crystal's. Glassy ones have 0.15 to 0.4 of it, and some lie between.", "The hybrid's gaps of these glasses can miss those of real films by about 2 eV either way. Silica's is 9.9 eV against a measured 8.9 (Afanas'ev and Stesmans, 2000), and MgO's barriers on GaN are 2.3 eV for holes and 0.1 for electrons, against a measured 1.2 and 2.8 (Supardan and colleagues, 2019)."], "why_null": "On GaN, this method put the conduction edge about 3 eV too low for MgO, and 1.5 eV too high for an oxide of Al and Ti, so it gives no barrier for electrons for insulators like those.", "against_photoemission": "This very pair wasn't compared. In the check's Al₂O₃ on GaN, the insulator's conduction edge over the channel's valence edge is 0.13 eV above the median of 3 series of measurements (whose values span 0.8 eV), and the barrier for holes is within 0.1 eV of the median of 2 series of measurements (whose values span 0.8 eV). Nitrogen moves the valence edge, and this design may miss by another amount.", "quench_ps": 13.8, "partly_crystallised": false, "strongest_bragg_peak_of_the_cations": 0.156, "barriers_ev": {"electrons": null, "holes": 0.409}, "r2scan_gap_at_one_k_point_ev": 1.14, "largest_force_left_ev_angstrom": 0.096, "structure_from_learned_potential": {"lattice_angstrom": [[9.567, 5.524, 0.0], [-9.567, 5.524, 0.0], [0.0, 0.0, 45.669]], "sites_fractional": [["Ga", 0.0019, 0.5006, 0.6157], ["Ga", 0.1632, 0.833, 0.6134], ["Ga", 0.9963, 0.9999, 0.6123], ["Ga", 0.1722, 0.3328, 0.6109], ["Ga", 0.3332, 0.6597, 0.6156], ["Ga", 0.3407, 0.1731, 0.6177], ["Ga", 0.5008, 0.4976, 0.6129], ["Ga", 0.6641, 0.8325, 0.6131], ["Ga", 0.4939, 0.9926, 0.6151], ["Ga", 0.6665, 0.3332, 0.6124], ["Ga", 0.8314, 0.663, 0.6137], ["Ga", 0.8351, 0.1661, 0.6152], ["N", 0.1682, 0.6686, 0.6021], ["N", 0.3301, 0.9998, 0.6023], ["N", 0.1713, 0.1633, 0.6001], ["N", 0.335, 0.5004, 0.5985], ["N", 0.4954, 0.8292, 0.6003], ["N", 0.5008, 0.3304, 0.5991], ["N", 0.6679, 0.6674, 0.6002], ["N", 0.8287, 0.9988, 0.5986], ["N", 0.663, 0.1615, 0.602], ["N", 0.8366, 0.4989, 0.6], ["N", 0.9991, 0.8314, 0.6002], ["N", 0.0024, 0.3357, 0.6005], ["Ga", 0.1671, 0.6665, 0.5579], ["Ga", 0.3332, 0.0011, 0.5581], ["Ga", 0.1683, 0.166, 0.5574], ["Ga", 0.3339, 0.5006, 0.5566], ["Ga", 0.4992, 0.8326, 0.5575], ["Ga", 0.4993, 0.3324, 0.557], ["Ga", 0.6668, 0.6668, 0.5573], ["Ga", 0.8324, 0.0, 0.5568], ["Ga", 0.6664, 0.1656, 0.558], ["Ga", 0.8342, 0.5, 0.5573], ["Ga", 0.9999, 0.833, 0.5571], ["Ga", 0.9998, 0.3337, 0.5575], ["N", 0.0, 0.5, 0.5435], ["N", 0.1667, 0.8333, 0.5435], ["N", 0.0, 0.0, 0.5435], ["N", 0.1667, 0.3333, 0.5435], ["N", 0.3333, 0.6667, 0.5435], ["N", 0.3333, 0.1667, 0.5435], ["N", 0.5, 0.5, 0.5435], ["N", 0.6667, 0.8333, 0.5435], ["N", 0.5, 0.0, 0.5435], ["N", 0.6667, 0.3333, 0.5435], ["N", 0.8333, 0.6667, 0.5435], ["N", 0.8333, 0.1667, 0.5435], ["Ga", 0.0, 0.5, 0.5006], ["Ga", 0.1667, 0.8333, 0.5006], ["Ga", 0.0, 0.0, 0.5006], ["Ga", 0.1667, 0.3333, 0.5006], ["Ga", 0.3333, 0.6667, 0.5006], ["Ga", 0.3333, 0.1667, 0.5006], ["Ga", 0.5, 0.5, 0.5006], ["Ga", 0.6667, 0.8333, 0.5006], ["Ga", 0.5, 0.0, 0.5006], ["Ga", 0.6667, 0.3333, 0.5006], ["Ga", 0.8333, 0.6667, 0.5006], ["Ga", 0.8333, 0.1667, 0.5006], ["N", 0.1667, 0.6667, 0.4866], ["N", 0.3333, 1.0, 0.4866], ["N", 0.1667, 0.1667, 0.4866], ["N", 0.3333, 0.5, 0.4866], ["N", 0.5, 0.8333, 0.4866], ["N", 0.5, 0.3333, 0.4866], ["N", 0.6667, 0.6667, 0.4866], ["N", 0.8333, 1.0, 0.4866], ["N", 0.6667, 0.1667, 0.4866], ["N", 0.8333, 0.5, 0.4866], ["N", 0.0, 0.8333, 0.4866], ["N", 1.0, 0.3333, 0.4866], ["Ga", 0.1667, 0.6667, 0.4438], ["Ga", 0.3333, 1.0, 0.4438], ["Ga", 0.1667, 0.1667, 0.4438], ["Ga", 0.3333, 0.5, 0.4438], ["Ga", 0.5, 0.8333, 0.4438], ["Ga", 0.5, 0.3333, 0.4438], ["Ga", 0.6667, 0.6667, 0.4438], ["Ga", 0.8333, 1.0, 0.4438], ["Ga", 0.6667, 0.1667, 0.4438], ["Ga", 0.8333, 0.5, 0.4438], ["Ga", 0.0, 0.8333, 0.4438], ["Ga", 1.0, 0.3333, 0.4438], ["N", 0.0, 0.5, 0.4297], ["N", 0.1667, 0.8333, 0.4297], ["N", 0.0, 0.0, 0.4297], ["N", 0.1667, 0.3333, 0.4297], ["N", 0.3333, 0.6667, 0.4297], ["N", 0.3333, 0.1667, 0.4297], ["N", 0.5, 0.5, 0.4297], ["N", 0.6667, 0.8333, 0.4297], ["N", 0.5, 0.0, 0.4297], ["N", 0.6667, 0.3333, 0.4297], ["N", 0.8333, 0.6667, 0.4297], ["N", 0.8333, 0.1667, 0.4297], ["Ga", 0.0, 0.5, 0.3869], ["Ga", 0.1667, 0.8333, 0.3869], ["Ga", 0.0, 0.0, 0.3869], ["Ga", 0.1667, 0.3333, 0.3869], ["Ga", 0.3333, 0.6667, 0.3869], ["Ga", 0.3333, 0.1667, 0.3869], ["Ga", 0.5, 0.5, 0.3869], ["Ga", 0.6667, 0.8333, 0.3869], ["Ga", 0.5, 0.0, 0.3869], ["Ga", 0.6667, 0.3333, 0.3869], ["Ga", 0.8333, 0.6667, 0.3869], ["Ga", 0.8333, 0.1667, 0.3869], ["N", 0.1667, 0.6667, 0.3729], ["N", 0.3333, 1.0, 0.3729], ["N", 0.1667, 0.1667, 0.3729], ["N", 0.3333, 0.5, 0.3729], ["N", 0.5, 0.8333, 0.3729], ["N", 0.5, 0.3333, 0.3729], ["N", 0.6667, 0.6667, 0.3729], ["N", 0.8333, 1.0, 0.3729], ["N", 0.6667, 0.1667, 0.3729], ["N", 0.8333, 0.5, 0.3729], ["N", 0.0, 0.8333, 0.3729], ["N", 1.0, 0.3333, 0.3729], ["H", 0.3333, 1.0, 0.3505], ["H", 0.1667, 0.1667, 0.3505], ["H", 0.3333, 0.5, 0.3505], ["H", 0.5, 0.8333, 0.3505], ["H", 0.6667, 0.6667, 0.3505], ["H", 0.6667, 0.1667, 0.3505], ["H", 0.8333, 0.5, 0.3505], ["H", 0.0, 0.8333, 0.3505], ["H", 1.0, 0.3333, 0.3505], ["Ga", 0.9977, 0.4989, 0.9997], ["Ga", 0.1631, 0.8287, 0.0008], ["Ga", 0.0079, 0.0039, 0.9995], ["Ga", 0.1749, 0.3344, 0.0007], ["Ga", 0.3362, 0.6673, 0.0043], ["Ga", 0.3384, 0.1662, 0.9997], ["Ga", 0.5105, 0.5085, 0.0017], ["Ga", 0.6785, 0.8404, 0.9944], ["Ga", 0.4979, 0.9981, 0.0016], ["Ga", 0.666, 0.3329, 0.0007], ["Ga", 0.8363, 0.6714, 0.9973], ["Ga", 0.8363, 0.1686, 0.0012], ["N", 0.1646, 0.663, 0.0151], ["N", 0.3302, 0.9972, 0.0147], ["N", 0.1728, 0.1681, 0.0141], ["N", 0.3386, 0.5007, 0.0152], ["N", 0.5096, 0.8361, 0.0131], ["N", 0.5015, 0.3357, 0.0137], ["N", 0.6751, 0.6769, 0.0137], ["N", 0.8396, 0.0029, 0.0128], ["N", 0.6665, 0.1654, 0.0146], ["N", 0.8322, 0.5014, 0.0138], ["N", 0.0019, 0.8357, 0.0138], ["N", 0.0062, 0.3359, 0.0131], ["Ga", 0.1655, 0.666, 0.0576], ["Ga", 0.3324, 0.9995, 0.0572], ["Ga", 0.1673, 0.1663, 0.0569], ["Ga", 0.334, 0.4994, 0.0577], ["Ga", 0.5034, 0.8346, 0.0566], ["Ga", 0.5001, 0.3335, 0.0569], ["Ga", 0.6691, 0.6695, 0.0563], ["Ga", 0.8335, 0.9992, 0.0561], ["Ga", 0.6667, 0.1667, 0.0572], ["Ga", 0.8331, 0.5009, 0.0565], ["Ga", 0.9997, 0.8333, 0.0566], ["Ga", 0.0011, 0.3342, 0.0567], ["N", 0.0, 0.5, 0.0709], ["N", 0.1667, 0.8333, 0.0709], ["N", 0.0, 0.0, 0.0709], ["N", 0.1667, 0.3333, 0.0709], ["N", 0.3333, 0.6667, 0.0709], ["N", 0.3333, 0.1667, 0.0709], ["N", 0.5, 0.5, 0.0709], ["N", 0.6667, 0.8333, 0.0709], ["N", 0.5, 0.0, 0.0709], ["N", 0.6667, 0.3333, 0.0709], ["N", 0.8333, 0.6667, 0.0709], ["N", 0.8333, 0.1667, 0.0709], ["Ga", 0.0, 0.5, 0.1137], ["Ga", 0.1667, 0.8333, 0.1137], ["Ga", 0.0, 0.0, 0.1137], ["Ga", 0.1667, 0.3333, 0.1137], ["Ga", 0.3333, 0.6667, 0.1137], ["Ga", 0.3333, 0.1667, 0.1137], ["Ga", 0.5, 0.5, 0.1137], ["Ga", 0.6667, 0.8333, 0.1137], ["Ga", 0.5, 0.0, 0.1137], ["Ga", 0.6667, 0.3333, 0.1137], ["Ga", 0.8333, 0.6667, 0.1137], ["Ga", 0.8333, 0.1667, 0.1137], ["N", 0.1667, 0.6667, 0.1278], ["N", 0.3333, 1.0, 0.1278], ["N", 0.1667, 0.1667, 0.1278], ["N", 0.3333, 0.5, 0.1278], ["N", 0.5, 0.8333, 0.1278], ["N", 0.5, 0.3333, 0.1278], ["N", 0.6667, 0.6667, 0.1278], ["N", 0.8333, 1.0, 0.1278], ["N", 0.6667, 0.1667, 0.1278], ["N", 0.8333, 0.5, 0.1278], ["N", 0.0, 0.8333, 0.1278], ["N", 1.0, 0.3333, 0.1278], ["Ga", 0.1667, 0.6667, 0.1706], ["Ga", 0.3333, 1.0, 0.1706], ["Ga", 0.1667, 0.1667, 0.1706], ["Ga", 0.3333, 0.5, 0.1706], ["Ga", 0.5, 0.8333, 0.1706], ["Ga", 0.5, 0.3333, 0.1706], ["Ga", 0.6667, 0.6667, 0.1706], ["Ga", 0.8333, 1.0, 0.1706], ["Ga", 0.6667, 0.1667, 0.1706], ["Ga", 0.8333, 0.5, 0.1706], ["Ga", 0.0, 0.8333, 0.1706], ["Ga", 1.0, 0.3333, 0.1706], ["N", 0.0, 0.5, 0.1846], ["N", 0.1667, 0.8333, 0.1846], ["N", 0.0, 0.0, 0.1846], ["N", 0.1667, 0.3333, 0.1846], ["N", 0.3333, 0.6667, 0.1846], ["N", 0.3333, 0.1667, 0.1846], ["N", 0.5, 0.5, 0.1846], ["N", 0.6667, 0.8333, 0.1846], ["N", 0.5, 0.0, 0.1846], ["N", 0.6667, 0.3333, 0.1846], ["N", 0.8333, 0.6667, 0.1846], ["N", 0.8333, 0.1667, 0.1846], ["Ga", 0.0, 0.5, 0.2275], ["Ga", 0.1667, 0.8333, 0.2275], ["Ga", 0.0, 0.0, 0.2275], ["Ga", 0.1667, 0.3333, 0.2275], ["Ga", 0.3333, 0.6667, 0.2275], ["Ga", 0.3333, 0.1667, 0.2275], ["Ga", 0.5, 0.5, 0.2275], ["Ga", 0.6667, 0.8333, 0.2275], ["Ga", 0.5, 0.0, 0.2275], ["Ga", 0.6667, 0.3333, 0.2275], ["Ga", 0.8333, 0.6667, 0.2275], ["Ga", 0.8333, 0.1667, 0.2275], ["N", 0.1667, 0.6667, 0.2415], ["N", 0.3333, 1.0, 0.2415], ["N", 0.1667, 0.1667, 0.2415], ["N", 0.3333, 0.5, 0.2415], ["N", 0.5, 0.8333, 0.2415], ["N", 0.5, 0.3333, 0.2415], ["N", 0.6667, 0.6667, 0.2415], ["N", 0.8333, 1.0, 0.2415], ["N", 0.6667, 0.1667, 0.2415], ["N", 0.8333, 0.5, 0.2415], ["N", 0.0, 0.8333, 0.2415], ["N", 1.0, 0.3333, 0.2415], ["H", 0.3333, 1.0, 0.2638], ["H", 0.1667, 0.1667, 0.2638], ["H", 0.3333, 0.5, 0.2638], ["H", 0.5, 0.8333, 0.2638], ["H", 0.6667, 0.6667, 0.2638], ["H", 0.6667, 0.1667, 0.2638], ["H", 0.8333, 0.5, 0.2638], ["H", 0.0, 0.8333, 0.2638], ["H", 1.0, 0.3333, 0.2638], ["Al", 0.2013, 0.8444, 0.8242], ["O", 0.6691, 0.4093, 0.866], ["O", 0.2293, 0.3437, 0.9608], ["O", 0.4483, 0.9464, 0.6561], ["Al", 0.0865, 0.2121, 0.8206], ["Al", 0.9551, 0.8368, 0.6699], ["O", 0.3253, 0.8135, 0.9128], ["O", 0.9667, 0.1551, 0.853], ["Al", 0.3952, 0.8194, 0.7934], ["O", 0.1465, 0.7746, 0.9607], ["Al", 0.6506, 0.4363, 0.7799], ["O", 0.2484, 0.2907, 0.7413], ["Al", 0.9858, 0.4673, 0.8878], ["O", 0.4632, 0.8748, 0.8616], ["O", 0.3936, 0.1831, 0.6577], ["O", 0.8891, 0.0716, 0.9138], ["O", 0.5369, 0.8329, 0.764], ["O", 0.0815, 0.0171, 0.7467], ["O", 0.2224, 0.7001, 0.7062], ["N", 0.8446, 0.6882, 0.956], ["Al", 0.7714, 0.0699, 0.8476], ["Al", 0.2071, 0.1813, 0.9426], ["Al", 0.4934, 0.7342, 0.8501], ["Al", 0.5767, 0.503, 0.8741], ["Ti", 0.1019, 0.7329, 0.7677], ["O", 0.4958, 0.8295, 0.7099], ["O", 0.3021, 0.0016, 0.7089], ["N", 0.1864, 0.1753, 0.903], ["O", 0.5932, 0.6457, 0.8536], ["O", 0.7043, 0.5088, 0.6983], ["O", 0.5228, 0.5541, 0.9617], ["N", 0.2904, 0.6067, 0.8614], ["N", 0.8594, 0.1619, 0.6557], ["N", 0.5754, 0.2729, 0.803], ["N", 0.4821, 0.4702, 0.6525], ["Al", 0.7616, 0.1873, 0.6847], ["N", 0.6762, 0.1661, 0.8552], ["O", 0.3802, 0.548, 0.9136], ["Al", 0.2828, 0.4655, 0.8839], ["O", 0.647, 0.294, 0.9604], ["Al", 0.6575, 0.2533, 0.8881], ["O", 0.5501, 0.5219, 0.7691], ["O", 0.687, 0.3644, 0.653], ["N", 0.4001, 0.9746, 0.8121], ["O", 0.6407, 0.1203, 0.7518], ["O", 0.802, 0.977, 0.7503], ["Al", 0.2931, 0.7679, 0.8773], ["O", 0.3939, 0.1331, 0.8533], ["N", 0.9707, 0.994, 0.6527], ["Ti", 0.823, 0.4895, 0.676], ["O", 0.4724, 0.7261, 0.8116], ["Al", 0.737, 0.0377, 0.9343], ["O", 0.7482, 0.401, 0.7524], ["O", 0.2129, 0.6966, 0.8102], ["O", 0.8287, 0.1805, 0.9608], ["O", 0.3264, 0.658, 0.9637], ["O", 0.0114, 0.5242, 0.6575], ["Al", 0.0076, 0.7706, 0.8795], ["O", 0.0471, 0.5465, 0.7699], ["O", 0.0421, 0.7566, 0.7331], ["Ti", 0.5251, 0.3899, 0.6821], ["N", 0.7202, 0.8652, 0.9507], ["Al", 0.7982, 0.9624, 0.6727], ["O", 0.8269, 0.3501, 0.7028], ["N", 0.1716, 0.821, 0.8624], ["O", 0.0262, 0.1545, 0.7042], ["Al", 0.3478, 0.2087, 0.8829], ["O", 0.1135, 0.8345, 0.6696], ["Al", 0.3157, 0.8041, 0.9485], ["Al", 0.8054, 0.3152, 0.9443], ["Al", 0.1495, 0.5352, 0.8328], ["O", 0.3939, 0.3848, 0.8723], ["Al", 0.9094, 0.9329, 0.9331], ["O", 0.4477, 0.9759, 0.9618], ["N", 0.144, 0.393, 0.8112], ["O", 0.9745, 0.4812, 0.8495], ["Al", 0.4994, 0.1428, 0.9411], ["Al", 0.5502, 0.6841, 0.7823], ["N", 0.3328, 0.6386, 0.6574], ["Al", 0.1159, 0.3117, 0.724], ["Al", 0.4222, 0.0665, 0.6788], ["N", 0.335, 0.5665, 0.7551], ["O", 0.949, 0.4812, 0.9589], ["O", 0.7151, 0.0346, 0.8082], ["O", 0.6405, 0.1182, 0.9216], ["Al", 0.8945, 0.3843, 0.7643], ["O", 0.7408, 0.0337, 0.702], ["O", 0.8256, 0.3031, 0.7981], ["Ti", 0.7613, 0.3936, 0.8293], ["Al", 0.3549, 0.5219, 0.9492], ["Al", 0.3328, 0.4737, 0.6714], ["O", 0.2927, 0.8063, 0.7595], ["O", 0.715, 0.9021, 0.8627], ["Al", 0.4877, 0.036, 0.8487], ["Al", 0.165, 0.4651, 0.7749], ["Al", 0.3566, 0.7213, 0.7348], ["O", 0.9784, 0.0602, 0.798], ["O", 0.0176, 0.3299, 0.7515], ["Al", 0.1653, 0.5746, 0.6782], ["O", 0.5899, 0.1532, 0.6939], ["Al", 0.3851, 0.1502, 0.812], ["Al", 0.8658, 0.7309, 0.8125], ["O", 0.4317, 0.4789, 0.7035], ["O", 0.0894, 0.3756, 0.8927], ["Al", 0.6798, 0.6699, 0.9408], ["O", 0.0471, 0.035, 0.9586], ["Ti", 0.3024, 0.1447, 0.7365], ["N", 0.4781, 0.2798, 0.7251], ["N", 0.7892, 0.5432, 0.8068], ["Al", 0.6394, 0.2623, 0.7274], ["O", 0.8512, 0.6677, 0.654], ["O", 0.8275, 0.356, 0.9065], ["O", 0.6717, 0.6304, 0.9029], ["O", 0.4887, 0.2149, 0.9061], ["O", 0.8608, 0.8676, 0.6989], ["Al", 0.6402, 0.9635, 0.7353], ["Al", 0.1683, 0.8259, 0.7053], ["Al", 0.4089, 0.4543, 0.7417], ["O", 0.2169, 0.1553, 0.8162], ["Al", 0.1169, 0.0254, 0.7859], ["Al", 0.6521, 0.1537, 0.7923], ["O", 0.1877, 0.3181, 0.6514], ["Al", 0.8026, 0.9623, 0.7885], ["O", 0.1746, 0.4382, 0.6962], ["N", 0.0602, 0.837, 0.7979], ["O", 0.6411, 0.8431, 0.6545], ["Al", 0.0319, 0.1874, 0.8906], ["Al", 0.033, 0.1776, 0.6654], ["Al", 0.9791, 0.6484, 0.9431], ["Al", 0.938, 0.995, 0.7269], ["O", 0.9996, 0.6303, 0.9044], ["O", 0.3473, 0.1611, 0.9583], ["O", 0.743, 0.7807, 0.795], ["O", 0.3087, 0.0989, 0.7738], ["O", 0.9243, 0.8512, 0.9009], ["Al", 0.478, 0.81, 0.6712], ["O", 0.879, 0.75, 0.8514], ["Al", 0.7595, 0.7762, 0.874]]}, "structure_after_r2scan": {"lattice_angstrom": [[9.567, 5.524, 0.0], [-9.567, 5.524, 0.0], [0.0, 0.0, 45.669]], "sites_fractional": [["Ga", 0.0001, 0.5031, 0.6146], ["Ga", 0.163, 0.8336, 0.6108], ["Ga", 0.9956, 0.003, 0.6141], ["Ga", 0.1702, 0.332, 0.6109], ["Ga", 0.3315, 0.6603, 0.6154], ["Ga", 0.3392, 0.1739, 0.6182], ["Ga", 0.5009, 0.4993, 0.6139], ["Ga", 0.6631, 0.8347, 0.614], ["Ga", 0.4936, 0.9945, 0.6157], ["Ga", 0.6662, 0.3349, 0.6128], ["Ga", 0.8311, 0.6665, 0.6145], ["Ga", 0.8329, 0.167, 0.6164], ["N", 0.1681, 0.6692, 0.6006], ["N", 0.3313, 0.002, 0.6021], ["N", 0.1704, 0.1631, 0.6], ["N", 0.3341, 0.5003, 0.5987], ["N", 0.4944, 0.8311, 0.6006], ["N", 0.4999, 0.3315, 0.5995], ["N", 0.6668, 0.6696, 0.6005], ["N", 0.8277, 0.0005, 0.5992], ["N", 0.662, 0.1628, 0.602], ["N", 0.8345, 0.502, 0.5998], ["N", 0.9982, 0.8343, 0.6003], ["N", 0.0004, 0.3359, 0.6006], ["Ga", 0.1673, 0.6662, 0.5574], ["Ga", 0.3342, 0.002, 0.5581], ["Ga", 0.1679, 0.1656, 0.5577], ["Ga", 0.3339, 0.5005, 0.5569], ["Ga", 0.4993, 0.833, 0.5579], ["Ga", 0.4992, 0.3327, 0.5575], ["Ga", 0.6666, 0.6673, 0.5578], ["Ga", 0.8322, 0.0002, 0.5574], ["Ga", 0.6664, 0.1657, 0.5584], ["Ga", 0.8337, 0.5006, 0.5574], ["Ga", 0.9989, 0.8336, 0.5573], ["Ga", 0.9994, 0.3333, 0.5578], ["N", 0.0, 0.5, 0.5435], ["N", 0.1667, 0.8333, 0.5435], ["N", 0.0, 0.0, 0.5435], ["N", 0.1667, 0.3333, 0.5435], ["N", 0.3333, 0.6667, 0.5435], ["N", 0.3333, 0.1667, 0.5435], ["N", 0.5, 0.5, 0.5435], ["N", 0.6667, 0.8333, 0.5435], ["N", 0.5, 0.0, 0.5435], ["N", 0.6667, 0.3333, 0.5435], ["N", 0.8333, 0.6667, 0.5435], ["N", 0.8333, 0.1667, 0.5435], ["Ga", 0.0, 0.5, 0.5006], ["Ga", 0.1667, 0.8333, 0.5006], ["Ga", 0.0, 0.0, 0.5006], ["Ga", 0.1667, 0.3333, 0.5006], ["Ga", 0.3333, 0.6667, 0.5006], ["Ga", 0.3333, 0.1667, 0.5006], ["Ga", 0.5, 0.5, 0.5006], ["Ga", 0.6667, 0.8333, 0.5006], ["Ga", 0.5, 0.0, 0.5006], ["Ga", 0.6667, 0.3333, 0.5006], ["Ga", 0.8333, 0.6667, 0.5006], ["Ga", 0.8333, 0.1667, 0.5006], ["N", 0.1667, 0.6667, 0.4866], ["N", 0.3333, 1.0, 0.4866], ["N", 0.1667, 0.1667, 0.4866], ["N", 0.3333, 0.5, 0.4866], ["N", 0.5, 0.8333, 0.4866], ["N", 0.5, 0.3333, 0.4866], ["N", 0.6667, 0.6667, 0.4866], ["N", 0.8333, 1.0, 0.4866], ["N", 0.6667, 0.1667, 0.4866], ["N", 0.8333, 0.5, 0.4866], ["N", 0.0, 0.8333, 0.4866], ["N", 1.0, 0.3333, 0.4866], ["Ga", 0.1667, 0.6667, 0.4438], ["Ga", 0.3333, 1.0, 0.4438], ["Ga", 0.1667, 0.1667, 0.4438], ["Ga", 0.3333, 0.5, 0.4438], ["Ga", 0.5, 0.8333, 0.4438], ["Ga", 0.5, 0.3333, 0.4438], ["Ga", 0.6667, 0.6667, 0.4438], ["Ga", 0.8333, 1.0, 0.4438], ["Ga", 0.6667, 0.1667, 0.4438], ["Ga", 0.8333, 0.5, 0.4438], ["Ga", 0.0, 0.8333, 0.4438], ["Ga", 1.0, 0.3333, 0.4438], ["N", 0.0, 0.5, 0.4297], ["N", 0.1667, 0.8333, 0.4297], ["N", 0.0, 0.0, 0.4297], ["N", 0.1667, 0.3333, 0.4297], ["N", 0.3333, 0.6667, 0.4297], ["N", 0.3333, 0.1667, 0.4297], ["N", 0.5, 0.5, 0.4297], ["N", 0.6667, 0.8333, 0.4297], ["N", 0.5, 0.0, 0.4297], ["N", 0.6667, 0.3333, 0.4297], ["N", 0.8333, 0.6667, 0.4297], ["N", 0.8333, 0.1667, 0.4297], ["Ga", 0.0, 0.5, 0.3869], ["Ga", 0.1667, 0.8333, 0.3869], ["Ga", 0.0, 0.0, 0.3869], ["Ga", 0.1667, 0.3333, 0.3869], ["Ga", 0.3333, 0.6667, 0.3869], ["Ga", 0.3333, 0.1667, 0.3869], ["Ga", 0.5, 0.5, 0.3869], ["Ga", 0.6667, 0.8333, 0.3869], ["Ga", 0.5, 0.0, 0.3869], ["Ga", 0.6667, 0.3333, 0.3869], ["Ga", 0.8333, 0.6667, 0.3869], ["Ga", 0.8333, 0.1667, 0.3869], ["N", 0.1667, 0.6667, 0.3729], ["N", 0.3333, 1.0, 0.3729], ["N", 0.1667, 0.1667, 0.3729], ["N", 0.3333, 0.5, 0.3729], ["N", 0.5, 0.8333, 0.3729], ["N", 0.5, 0.3333, 0.3729], ["N", 0.6667, 0.6667, 0.3729], ["N", 0.8333, 1.0, 0.3729], ["N", 0.6667, 0.1667, 0.3729], ["N", 0.8333, 0.5, 0.3729], ["N", 0.0, 0.8333, 0.3729], ["N", 1.0, 0.3333, 0.3729], ["H", 0.3333, 1.0, 0.3505], ["H", 0.1667, 0.1667, 0.3505], ["H", 0.3333, 0.5, 0.3505], ["H", 0.5, 0.8333, 0.3505], ["H", 0.6667, 0.6667, 0.3505], ["H", 0.6667, 0.1667, 0.3505], ["H", 0.8333, 0.5, 0.3505], ["H", 0.0, 0.8333, 0.3505], ["H", 1.0, 0.3333, 0.3505], ["Ga", 0.9946, 0.4961, 0.9993], ["Ga", 0.16, 0.8268, 0.0008], ["Ga", 0.0055, 0.0023, 0.9997], ["Ga", 0.1722, 0.3328, 0.0008], ["Ga", 0.3336, 0.6656, 0.0043], ["Ga", 0.3353, 0.1645, 0.9997], ["Ga", 0.5079, 0.5068, 0.0017], ["Ga", 0.6766, 0.8386, 0.9945], ["Ga", 0.4951, 0.9964, 0.0015], ["Ga", 0.6634, 0.3311, 0.0007], ["Ga", 0.8328, 0.6681, 0.9977], ["Ga", 0.8336, 0.1665, 0.0012], ["N", 0.162, 0.6611, 0.0151], ["N", 0.3276, 0.9957, 0.0148], ["N", 0.1705, 0.1668, 0.0143], ["N", 0.3364, 0.4993, 0.0152], ["N", 0.5071, 0.8345, 0.0132], ["N", 0.4991, 0.3342, 0.0138], ["N", 0.6722, 0.6748, 0.014], ["N", 0.8376, 0.0015, 0.0131], ["N", 0.6638, 0.1635, 0.0147], ["N", 0.8302, 0.4986, 0.014], ["N", 0.9995, 0.8341, 0.0139], ["N", 0.0039, 0.3342, 0.0131], ["Ga", 0.165, 0.6657, 0.0574], ["Ga", 0.332, 0.9994, 0.0571], ["Ga", 0.1671, 0.1662, 0.0568], ["Ga", 0.3338, 0.4993, 0.0576], ["Ga", 0.5032, 0.8345, 0.0564], ["Ga", 0.4998, 0.3334, 0.0568], ["Ga", 0.6687, 0.6693, 0.0563], ["Ga", 0.8333, 0.999, 0.0561], ["Ga", 0.6662, 0.1664, 0.0571], ["Ga", 0.8328, 0.5006, 0.0565], ["Ga", 0.9995, 0.8332, 0.0565], ["Ga", 0.0008, 0.3342, 0.0565], ["N", 0.0, 0.5, 0.0709], ["N", 0.1667, 0.8333, 0.0709], ["N", 0.0, 0.0, 0.0709], ["N", 0.1667, 0.3333, 0.0709], ["N", 0.3333, 0.6667, 0.0709], ["N", 0.3333, 0.1667, 0.0709], ["N", 0.5, 0.5, 0.0709], ["N", 0.6667, 0.8333, 0.0709], ["N", 0.5, 0.0, 0.0709], ["N", 0.6667, 0.3333, 0.0709], ["N", 0.8333, 0.6667, 0.0709], ["N", 0.8333, 0.1667, 0.0709], ["Ga", 0.0, 0.5, 0.1137], ["Ga", 0.1667, 0.8333, 0.1137], ["Ga", 0.0, 0.0, 0.1137], ["Ga", 0.1667, 0.3333, 0.1137], ["Ga", 0.3333, 0.6667, 0.1137], ["Ga", 0.3333, 0.1667, 0.1137], ["Ga", 0.5, 0.5, 0.1137], ["Ga", 0.6667, 0.8333, 0.1137], ["Ga", 0.5, 0.0, 0.1137], ["Ga", 0.6667, 0.3333, 0.1137], ["Ga", 0.8333, 0.6667, 0.1137], ["Ga", 0.8333, 0.1667, 0.1137], ["N", 0.1667, 0.6667, 0.1278], ["N", 0.3333, 1.0, 0.1278], ["N", 0.1667, 0.1667, 0.1278], ["N", 0.3333, 0.5, 0.1278], ["N", 0.5, 0.8333, 0.1278], ["N", 0.5, 0.3333, 0.1278], ["N", 0.6667, 0.6667, 0.1278], ["N", 0.8333, 1.0, 0.1278], ["N", 0.6667, 0.1667, 0.1278], ["N", 0.8333, 0.5, 0.1278], ["N", 0.0, 0.8333, 0.1278], ["N", 1.0, 0.3333, 0.1278], ["Ga", 0.1667, 0.6667, 0.1706], ["Ga", 0.3333, 1.0, 0.1706], ["Ga", 0.1667, 0.1667, 0.1706], ["Ga", 0.3333, 0.5, 0.1706], ["Ga", 0.5, 0.8333, 0.1706], ["Ga", 0.5, 0.3333, 0.1706], ["Ga", 0.6667, 0.6667, 0.1706], ["Ga", 0.8333, 1.0, 0.1706], ["Ga", 0.6667, 0.1667, 0.1706], ["Ga", 0.8333, 0.5, 0.1706], ["Ga", 0.0, 0.8333, 0.1706], ["Ga", 1.0, 0.3333, 0.1706], ["N", 0.0, 0.5, 0.1846], ["N", 0.1667, 0.8333, 0.1846], ["N", 0.0, 0.0, 0.1846], ["N", 0.1667, 0.3333, 0.1846], ["N", 0.3333, 0.6667, 0.1846], ["N", 0.3333, 0.1667, 0.1846], ["N", 0.5, 0.5, 0.1846], ["N", 0.6667, 0.8333, 0.1846], ["N", 0.5, 0.0, 0.1846], ["N", 0.6667, 0.3333, 0.1846], ["N", 0.8333, 0.6667, 0.1846], ["N", 0.8333, 0.1667, 0.1846], ["Ga", 0.0, 0.5, 0.2275], ["Ga", 0.1667, 0.8333, 0.2275], ["Ga", 0.0, 0.0, 0.2275], ["Ga", 0.1667, 0.3333, 0.2275], ["Ga", 0.3333, 0.6667, 0.2275], ["Ga", 0.3333, 0.1667, 0.2275], ["Ga", 0.5, 0.5, 0.2275], ["Ga", 0.6667, 0.8333, 0.2275], ["Ga", 0.5, 0.0, 0.2275], ["Ga", 0.6667, 0.3333, 0.2275], ["Ga", 0.8333, 0.6667, 0.2275], ["Ga", 0.8333, 0.1667, 0.2275], ["N", 0.1667, 0.6667, 0.2415], ["N", 0.3333, 1.0, 0.2415], ["N", 0.1667, 0.1667, 0.2415], ["N", 0.3333, 0.5, 0.2415], ["N", 0.5, 0.8333, 0.2415], ["N", 0.5, 0.3333, 0.2415], ["N", 0.6667, 0.6667, 0.2415], ["N", 0.8333, 1.0, 0.2415], ["N", 0.6667, 0.1667, 0.2415], ["N", 0.8333, 0.5, 0.2415], ["N", 0.0, 0.8333, 0.2415], ["N", 1.0, 0.3333, 0.2415], ["H", 0.3333, 1.0, 0.2638], ["H", 0.1667, 0.1667, 0.2638], ["H", 0.3333, 0.5, 0.2638], ["H", 0.5, 0.8333, 0.2638], ["H", 0.6667, 0.6667, 0.2638], ["H", 0.6667, 0.1667, 0.2638], ["H", 0.8333, 0.5, 0.2638], ["H", 0.0, 0.8333, 0.2638], ["H", 1.0, 0.3333, 0.2638], ["Al", 0.1943, 0.8431, 0.8254], ["O", 0.653, 0.4051, 0.8659], ["O", 0.2254, 0.3419, 0.9609], ["O", 0.4501, 0.9545, 0.6574], ["Al", 0.0773, 0.2117, 0.8216], ["Al", 0.9415, 0.8421, 0.6721], ["O", 0.319, 0.8068, 0.9132], ["O", 0.9592, 0.1571, 0.8538], ["Al", 0.3857, 0.8092, 0.7934], ["O", 0.1394, 0.769, 0.961], ["Al", 0.6299, 0.4311, 0.7784], ["O", 0.2243, 0.275, 0.7432], ["Al", 0.9744, 0.4625, 0.888], ["O", 0.4518, 0.8628, 0.8615], ["O", 0.3888, 0.1829, 0.6584], ["O", 0.8857, 0.0721, 0.9151], ["O", 0.5216, 0.808, 0.7637], ["O", 0.0627, 0.0083, 0.7481], ["O", 0.2099, 0.6985, 0.7058], ["N", 0.8369, 0.6791, 0.9567], ["Al", 0.7619, 0.0661, 0.849], ["Al", 0.202, 0.1797, 0.9427], ["Al", 0.4642, 0.7125, 0.8501], ["Al", 0.5644, 0.5013, 0.8748], ["Ti", 0.0918, 0.7236, 0.7705], ["O", 0.4816, 0.8198, 0.7106], ["O", 0.3015, 0.0036, 0.7109], ["N", 0.1782, 0.1724, 0.9032], ["O", 0.5815, 0.6465, 0.8548], ["O", 0.6919, 0.5052, 0.6982], ["O", 0.5183, 0.5516, 0.9619], ["N", 0.2733, 0.597, 0.8623], ["N", 0.85, 0.1656, 0.6572], ["N", 0.555, 0.2719, 0.8028], ["N", 0.4788, 0.4741, 0.6534], ["Al", 0.7585, 0.2027, 0.6867], ["N", 0.6613, 0.1596, 0.8556], ["O", 0.374, 0.5421, 0.9135], ["Al", 0.2684, 0.4572, 0.885], ["O", 0.6391, 0.2892, 0.9608], ["Al", 0.6465, 0.2537, 0.8875], ["O", 0.5334, 0.5252, 0.7694], ["O", 0.6888, 0.3615, 0.6528], ["N", 0.4051, 0.9749, 0.8116], ["O", 0.6012, 0.0934, 0.755], ["O", 0.7871, 0.9774, 0.7516], ["Al", 0.2811, 0.7609, 0.8781], ["O", 0.3801, 0.1235, 0.8536], ["N", 0.9651, 0.0021, 0.654], ["Ti", 0.8203, 0.4933, 0.6759], ["O", 0.4555, 0.7092, 0.8116], ["Al", 0.7306, 0.0331, 0.9347], ["O", 0.7256, 0.382, 0.7516], ["O", 0.2041, 0.6956, 0.811], ["O", 0.8216, 0.1762, 0.9612], ["O", 0.322, 0.6547, 0.9638], ["O", 0.0109, 0.5419, 0.6546], ["Al", 0.9998, 0.7664, 0.8802], ["O", 0.0204, 0.5342, 0.7734], ["O", 0.0374, 0.7548, 0.7365], ["Ti", 0.5167, 0.3918, 0.6834], ["N", 0.7171, 0.8625, 0.9511], ["Al", 0.7898, 0.9741, 0.674], ["O", 0.8548, 0.3774, 0.6988], ["N", 0.1661, 0.8216, 0.8636], ["O", 0.0167, 0.165, 0.7062], ["Al", 0.3379, 0.2048, 0.8829], ["O", 0.0954, 0.8375, 0.6746], ["Al", 0.3087, 0.7995, 0.9488], ["Al", 0.7944, 0.3071, 0.9439], ["Al", 0.134, 0.5295, 0.8335], ["O", 0.3821, 0.3805, 0.872], ["Al", 0.9064, 0.9344, 0.9332], ["O", 0.44, 0.9713, 0.962], ["N", 0.1313, 0.3901, 0.8118], ["O", 0.9644, 0.4796, 0.8501], ["Al", 0.4923, 0.1387, 0.9412], ["Al", 0.5604, 0.6887, 0.785], ["N", 0.327, 0.6408, 0.6571], ["Al", 0.1154, 0.334, 0.7255], ["Al", 0.4194, 0.0706, 0.6803], ["N", 0.2793, 0.527, 0.7485], ["O", 0.9414, 0.4741, 0.9588], ["O", 0.7, 0.023, 0.8102], ["O", 0.6351, 0.1153, 0.9227], ["Al", 0.8698, 0.3707, 0.766], ["O", 0.7216, 0.0397, 0.7033], ["O", 0.7942, 0.2862, 0.7993], ["Ti", 0.7347, 0.3847, 0.8278], ["Al", 0.3512, 0.5196, 0.9492], ["Al", 0.3218, 0.471, 0.6709], ["O", 0.2823, 0.7924, 0.7601], ["O", 0.7226, 0.9111, 0.8668], ["Al", 0.4746, 0.0255, 0.85], ["Al", 0.1366, 0.4517, 0.7755], ["Al", 0.3354, 0.7031, 0.7341], ["O", 0.9696, 0.0618, 0.7988], ["O", 0.9899, 0.3187, 0.752], ["Al", 0.1548, 0.5775, 0.6771], ["O", 0.5857, 0.1759, 0.6973], ["Al", 0.3703, 0.1478, 0.8131], ["Al", 0.8582, 0.7243, 0.8139], ["O", 0.4082, 0.4618, 0.7037], ["O", 0.0772, 0.3708, 0.8943], ["Al", 0.6766, 0.6672, 0.9412], ["O", 0.0434, 0.0333, 0.959], ["Ti", 0.2778, 0.1347, 0.7389], ["N", 0.4561, 0.2845, 0.732], ["N", 0.7707, 0.5376, 0.8054], ["Al", 0.5882, 0.2301, 0.7346], ["O", 0.8413, 0.6748, 0.6546], ["O", 0.8145, 0.354, 0.9064], ["O", 0.664, 0.6272, 0.9034], ["O", 0.4791, 0.2102, 0.9063], ["O", 0.8469, 0.8779, 0.7002], ["Al", 0.6222, 0.9514, 0.7362], ["Al", 0.1601, 0.8272, 0.7081], ["Al", 0.389, 0.4358, 0.7424], ["O", 0.2051, 0.1525, 0.8176], ["Al", 0.1011, 0.018, 0.7874], ["Al", 0.6157, 0.1294, 0.7961], ["O", 0.185, 0.3134, 0.6509], ["Al", 0.7953, 0.9647, 0.7897], ["O", 0.1549, 0.4323, 0.6926], ["N", 0.0507, 0.8324, 0.8], ["O", 0.6361, 0.8494, 0.6549], ["Al", 0.0232, 0.1842, 0.8911], ["Al", 0.0275, 0.1876, 0.6676], ["Al", 0.9713, 0.6417, 0.9434], ["Al", 0.9277, 0.0061, 0.7281], ["O", 0.9932, 0.6261, 0.9049], ["O", 0.3413, 0.158, 0.9584], ["O", 0.7422, 0.7841, 0.7968], ["O", 0.288, 0.0833, 0.7756], ["O", 0.9189, 0.8469, 0.9021], ["Al", 0.4718, 0.8107, 0.6717], ["O", 0.8672, 0.7409, 0.8528], ["Al", 0.7511, 0.7746, 0.8752]]}, "definitions": "The barrier for holes is the channel's valence edge less the insulator's, and that for electrons is the insulator's conduction edge less the channel's. By our own rule, the glass's valence edge passes over one filled level for every 20 anions, which in oxides usually puts it 0.2 to 0.7 eV under the highest, and with nitrogen can put it further. Its conduction edge passes over up to as many empty levels that are spread over fewer than ten atoms.", "run_times": ["r²SCAN and HSE06 on the channel's crystal (4 atoms): 11 s on 16 vCPUs (Intel Xeon).", "melt, quench and vibrations of the glass with PET-MAD, 6 runs (123 atoms): 1,137 to 3,068 s each on 4 vCPUs (AMD EPYC, Intel Xeon).", "r²SCAN relaxation of the glass in the DFT code, 6 runs (123 atoms): 226 to 616 s each on 16 vCPUs (Intel Xeon).", "levels of the glass in the DFT code, once with HSE06 and twice with dielectric-dependent PBE0, 6 runs (123 atoms): 211 to 908 s each on 16 vCPUs (Intel Xeon).", "melt and quench of the insulator on the channel with PET-MAD, 10 runs (306 atoms): 1,052 to 1,676 s each on 16 vCPUs (AMD EPYC, Intel Xeon).", "r²SCAN relaxation of the stack in the DFT code, 10 runs (396 atoms): 310 to 916 s each on 16 vCPUs (AMD EPYC, Intel Xeon)."]}